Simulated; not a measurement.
{"formula": "Sc2Si2O7", "space_group": "C2/m", "property": "point defect", "of": {"defect": "Si on Sc's site"}, "method": {"name": "r²SCAN supercell at one k-point, searched from several starting structures in PBEsol, corrected for its size, and set against HSE06's band edges", "program": "VASP 6.6.1, with our DFT code for the band edges and the permittivity, and pydefect 0.10.1 for the correction", "known_error": "This sort of defect wasn't checked systematically, but donors' levels deeper than 0.1 eV were 0.4 eV from measured ones on average, and anion vacancies' 0.6 eV; formation energies were 0.5 eV off for Schottky and Frenkel pairs, nearly all in halides, and a like calculation of neutral oxygen vacancies was 0.8 eV off."}, "notes": ["Charges from +1 to −1 were calculated, in a supercell of 88 atoms whose images lie 10.2 Å apart. There, at one mean-value k-point, away from Γ, VASP relaxed nine defect structures with PBEsol, and then, with r²SCAN, the best at each charge that the defect held. A relaxation stops, often at its first step in the second functional, once it is predicted to gain under 4 meV more in the first or 8 meV in the second, and that gain is counted. One that runs out of steps may have up to 50 meV left. The size correction (after Kumagai and Oba) uses a static permittivity of 8.6 to 11.3 by axis.", "The remaining notes are on the crystal's structure and ground state.", "The gap in r²SCAN is typically 20 to 30% too narrow, by our tests."], "caution": "Some of these results are doubtful; see the notes after them.", "structure": {"cell": {"a": 6.514, "b": 8.5, "c": 4.688, "beta": 102.81}, "sites": [["Sc", "4g", 0, 0.3097, 0], ["Si", "4i", 0.2239, 0, 0.408], ["O", "2c", 0, 0, 0.5], ["O", "4i", 0.3939, 0, 0.7204], ["O", "8j", 0.2359, 0.1575, 0.2131]], "relaxed_in": "r²SCAN", "starting_structure": "a measured one from the Crystallography Open Database"}, "values": {"host_band_gap_eV": 6.39, "stable_charges": [1], "further_charges_may_be_stable": true, "transition_levels": [], "formation_energy_with_fermi_level_at_valence_band_top_eV": {"+1": -1.82}, "formation_energy_with_fermi_level_in_mid_gap_eV": 1.37, "growth_for_these_energies": {"favours_the_defect": "most", "chemical_potentials_from_elements_at_0_K_eV": {"Si": 0.0, "Sc": -3.06}, "in_equilibrium_with": ["elemental Si", "solid SiO₂ from the Materials Project"]}, "opposite_growth": {"chemical_potentials_from_elements_at_0_K_eV": {"Si": -7.08, "Sc": -7.99}, "in_equilibrium_with": ["O₂ gas at 1000 K and 1 bar", "solid Sc₂O₃ from the Materials Project"], "adds_to_formation_energy_eV": 2.15}}, "ground_state": {"method": "r²SCAN", "program": "our DFT code", "energy_above_hull_meV_per_atom": 0, "magnetic_order": "none"}, "notes_on_the_results": {"notes": ["Aligned by the mean electrostatic potential, HSE06's valence-band top lies 0.80 eV below r²SCAN's, and its conduction-band bottom 0.61 eV above r²SCAN's, whose gap is 4.98 eV with the supercell's settings. Unless it is said below, a deep level stays put while those edges move, so its depth changes by that edge's shift.", "At a charge of +1, it has 6 O at 1.80 to 1.90 Å, where Sc had 6 O at 2.09 to 2.19 Å. At a charge of −1, it has 3 O at 1.86 to 1.92 Å, where Sc had 6 O at 2.09 to 2.19 Å (of which 3 O are now 2.35 to 3.11 Å away), and lies 0.4 Å off the site.", "The following capture's numbers are only for information, and aren't settled, since the energy of one of its two charges isn't. At a charge of −1 the defect can capture a hole from the valence-band top, which frees 4.86 eV. The atoms then move, by 3.1 amu^½ Å in mass-weighted distance, and give 1.66 eV to phonons, so the emission peaks at 3.20 eV. Of that relaxation, 0.39 eV is the correction for the cell's size, mostly for the ions' polarisation beyond it. The motion and its forces are only those within the cell. By the forces that set off that motion, the phonons' mean energy is 69 meV, and so the Huang–Rhys factor is 24. That makes the band 0.80 eV wide at half its height in the cold, and 0.85 eV at 300 K. The two states' parabolas cross 1.5 eV up, which is the classical barrier to capture without light. Any error in HSE06's gap passes into these energies. This capture is at the level (0/−1), 4.86 eV above the valence-band top and 1.53 eV below the conduction-band bottom. That isn't among the levels above, since the state at a charge of 0 misses being stable by 0.30 eV where it comes nearest. In that state, with one unpaired electron and 53% of the atoms' spin on one Si, it has 4 O at 1.74 to 1.94 Å, where Sc had 6 O at 2.09 to 2.19 Å (of which 2 O are now 2.60 to 2.96 Å away), and lies 0.4 Å off the site.", "At a charge of −1, but for the move of the conduction-band bottom to HSE06's, electrons are bound hardly more deeply than in the perfect crystal, if at all, and may lie on the host. So that charge isn't counted. Whether a charge more negative than +1 is stable isn't known, since that turns on an energy that this method can't give.", "These numbers aren't settled, and are only for information. With the Fermi level at the valence-band top, the formation energy came out at 3.64 eV at a charge of 0 and 8.50 eV at −1. Counted from the valence-band top, the runs put the level (+1/−1) at 5.16 eV.", "O₂ is taken as no richer than at 1000 K and 1 bar, and all else is at 0 K. With the Fermi level less than 1.82 eV above the valence-band top its energy is below zero, so it would form until it had pushed the Fermi level back.", "Only the nearest neighbours are listed, so longer bonds may be left out. HSE06 often makes so wide a gap too narrow, by a few tenths of an eV or, in the widest, by over 2 eV, so levels may lie further from one edge or both than is given, and one just inside the true gap may be missed. The edges' error also passes into the formation energies of charged states, and of those with a shallow or localised carrier."]}, "run_times": {"this_property": ["Our DFT code, r²SCAN single point (11 atoms, 80 k-points): 6 s on 4 vCPUs (AMD EPYC).", "Our DFT code, HSE06 single point with band energies (11 atoms, 48 k-points, bands at 2 k-points): 16 s on 16 vCPUs (AMD EPYC).", "Our DFT code, r²SCAN single point with band energies (11 atoms, 144 k-points, bands at 4 k-points): 8 s on 4 vCPUs (AMD EPYC).", "Our DFT code, r²SCAN DFPT Γ-point phonons, permittivity and Born charges with their ground state (11 atoms, 80 k-points, further k-points of its own for the field's response): 67 s on 16 vCPUs (Intel Xeon).", "pydefect, finite-size charge corrections, 9 runs: 2 to 3 s each on 4 vCPUs (AMD EPYC), summing to 21 s.", "Its runs, timed or not, include those on the perfect crystal, and any on an element, but not those behind its hull of competing phases."]}}